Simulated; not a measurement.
{"formula": "Cd0.75Zn0.25SnAs2", "space_group": "I-42d", "property": "random alloy", "of": {"alloy": "Cd1-xZnxSnAs2", "x": 0.25}, "method": {"name": "r²SCAN+rVV10 on a special quasirandom cell of 80 atoms, at 0 K and without the entropy of mixing; the gap is HSE06's without spin–orbit coupling, self-consistent on one k-point, plus what a dense mesh adds in the end members, and with degenerate band edges averaged", "program": "The DFT code, and icet 4.0 for the arrangement", "known_error": "In our tests on 14 alloys of tetrahedral semiconductors, the gap (with spin–orbit coupling, where that was calculated) was on average 0.2 eV narrower than the measured one (mostly at low temperature); outside the nitrides the bowing was on average 0.1 eV off, and usually too small; and six alloys' interaction parameters lay on average 0.03 eV from those fitted to phase diagrams, usually above."}, "notes": ["The distances are means over each shared site's 4 nearest atoms."], "values": {"band_gap_eV": 0.37, "band_gap_with_spin_orbit_eV": 0.3, "gap_type": "direct", "valence_top_at": "Γ", "conduction_bottom_at": "Γ", "bowing_at_this_x_eV": 0.12, "end_members_gaps_in_this_structure_eV": {"CdSnAs2": 0.27, "ZnSnAs2": 0.76}, "mixing_energy_meV_per_atom": 4.5, "interaction_parameter_eV_per_shared_site": 0.095, "formation_energy_eV_per_atom": -0.193, "density_g_per_cm3": 5.64, "volume_Å3_per_atom": 27.19, "volume_above_vegards_law_percent": 0.0, "mean_nearest_neighbour_distances_Å": {"Cd–As": 2.63, "Zn–As": 2.48}}, "structure": {"cell": {"a": 6.04, "c": 11.924}, "sites": [[{"Cd": 0.75, "Zn": 0.25}, "4a", 0, 0, 0], ["Sn", "4b", 0, 0, 0.5], ["As", "8d", 0.2471, 0.25, 0.125]], "relaxed_in": "r²SCAN+rVV10", "starting_structure": "one between the relaxed CdSnAs2 and ZnSnAs2, both begun in the structure of CdSnAs2, which is a calculated one from the Materials Project"}, "ground_state": {"method": "r²SCAN+rVV10", "program": "dft", "energy_above_hull_meV_per_atom": 4}, "notes_on_the_results": {"notes": ["The gap with spin–orbit coupling is HSE06's, less the 0.07 eV by which the coupling raises the valence top in r²SCAN+rVV10 in this cell.", "The structure is the supercell's average, in CdSnAs2's symmetry, and the atoms lie up to 0.18 Å from its sites. A learned potential took the relaxation's first steps, and DFT finished it.", "The formation energy is relative to hcp Cd, hcp Zn, grey Sn and grey As."]}, "run_times": {"this_property": ["r²SCAN+rVV10 single point, 4 runs (8 atoms): from 13 s (36 k-points, spin-polarised) to 29 s (432 k-points) on 4 vCPUs (Intel Xeon), summing to 80 s.", "r²SCAN+rVV10 relaxation (8 atoms, 75 k-points, 5 steps): 15 s on 4 vCPUs (Intel Xeon).", "r²SCAN+rVV10 relaxation (8 atoms, 200 k-points, 3 steps): 16 s on 16 vCPUs (Intel Xeon).", "r²SCAN+rVV10 single point with band energies, 2 runs (8 atoms, 200 k-points): 14 s (bands at 112 k-points) and 22 s (bands at 301 k-points) on 16 vCPUs (Intel Xeon).", "r²SCAN+rVV10 single point with band energies, 5 runs: from 5 s (8 atoms, 10 k-points, bands at 4 k-points) to 4.2 min (80 atoms, 1 k-point, bands at 5 k-points) on 4 vCPUs (Intel Xeon), summing to 4.8 min.", "r²SCAN+rVV10 single point with density of states (8 atoms, 75 k-points, 600-point k-mesh for the density of states): 29 s on 4 vCPUs (Intel Xeon).", "r²SCAN+rVV10+SOC single point with density of states (8 atoms, 75 k-points, 600-point k-mesh for the density of states): 40 s on 16 vCPUs (AMD EPYC).", "r²SCAN+rVV10+SOC single point with band energies, 2 runs: 23 s (8 atoms, 75 k-points, bands at 9 k-points) and 2.5 min (80 atoms, 1 k-point, bands at 1 k-point) on 16 vCPUs (Intel Xeon).", "r²SCAN+rVV10+SOC single point with band energies, 2 runs (8 atoms, 10 k-points, bands at 4 k-points): 12 to 22 s each on 4 vCPUs (Intel Xeon).", "The learned potential PET-MAD, first guess at the structure, which DFT may not use (8 atoms): 13 s on 4 vCPUs (AMD EPYC).", "r²SCAN+rVV10 single point, 9 runs (8 atoms): from 6 s (75 k-points, light settings) to 16 s (80 k-points) on 4 vCPUs (AMD EPYC), summing to 1.8 min.", "r²SCAN+rVV10 relaxation, 2 runs (8 atoms, 5 steps): 11 s (75 k-points) and 13 s (5×5×5 k-mesh) on 4 vCPUs (AMD EPYC).", "r²SCAN+rVV10 relaxation (80 atoms, 2×2×2 k-mesh, 4 steps): 2.0 min on 16 vCPUs (AMD EPYC).", "r²SCAN+rVV10 single point with band energies, 2 runs (8 atoms, 147 k-points): 8 s (bands at 3 k-points) and 20 s (bands at 70 k-points) on 4 vCPUs (AMD EPYC).", "The learned potential PET-MAD, relaxations of the shaken end members, with the choice of their supercell (80 atoms): 66 s on 4 vCPUs (AMD EPYC).", "HSE06 single point with band energies, 4 runs (8 atoms, bands at 4 k-points): from 79 s (75 k-points) to 2.1 min (10 k-points) on 4 vCPUs (Intel Xeon), summing to 7.3 min.", "icet and the learned potential PET-MAD, search for a special quasirandom structure, and its relaxation to start DFT from (80 atoms): 1.8 min on 4 vCPUs (AMD EPYC).", "HSE06 single point with unfolded bands (80 atoms, 1 k-point, bands at 1 k-point): 16 min on 32 vCPUs (AMD EPYC).", "HSE06 single point with unfolded bands (80 atoms, 1 k-point, bands at 1 k-point): 38 min on 60 vCPUs (Intel Xeon).", "Together these used 50 vCPU-hours.", "Of these, the runs added for a random alloy's supercell (methods run: r²SCAN+rVV10, a learned potential, HSE06, r²SCAN+rVV10+SOC) used 49 vCPU-hours.", "A calculation may also rest on runs that weren't added for it.", "Its runs, timed or not, include those on its pure end members."]}}